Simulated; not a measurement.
{"formula": "BaSi7P10", "space_group": "P1", "property": "point defect", "of": {"defect": "Mn on Si's site", "site": ["Si", "1a", 0.4145, 0.2986, 0.7394]}, "method": {"name": "HSE06 supercell at one k-point, with the atoms held where r²SCAN left them after a search in PBEsol, and corrected for its size", "program": "VASP 6.6.1, with our DFT code for the band gap and the permittivities, and pydefect 0.10.1 for the correction", "known_error": "Twelve levels of V to Ni in five semiconductors, none an oxide or halide, lay 0.2 eV too near the valence band on average and up to 0.75."}, "notes": ["VASP then ran HSE06 on five of the defect's structures and on the perfect cell, with the atoms held. Those are the states that were stable in r²SCAN or might become so, with any other spin that lay lowest in PBEsol but that neither of the two could hold, and the hybrid hasn't tested any other charge. The valence-band top is the perfect cell's highest level, moved by r²SCAN's step from its k-point to the true top, and the gap of 1.4 eV is HSE06's by our DFT code.", "Only the nearest neighbours are listed, so longer bonds may be left out."], "caution": "Some of these results are doubtful; see the notes after them.", "values": {"host_band_gap_eV": 1.38, "stable_charges": [2, 0, -1, -2], "transition_levels": [{"charges": "+2/0", "above_valence_band_eV": 0.39, "below_conduction_band_eV": 0.99}, {"charges": "0/-1", "above_valence_band_eV": 0.44, "below_conduction_band_eV": 0.94}, {"charges": "-1/-2", "above_valence_band_eV": 1.19, "below_conduction_band_eV": 0.19}]}, "structure": {"cell": {"a": 6.218, "b": 8.157, "c": 8.203, "alpha": 106.8, "beta": 98.75, "gamma": 105.32}, "sites": [["Ba", "1a", -0.002, 0.0011, 0.0004], ["Si", "1a", 0.0407, 0.825, 0.4482], ["Si", "1a", 0.2354, 0.586, 0.0878], ["Si", "1a", 0.4145, 0.2986, 0.7394], ["Si", "1a", 0.4861, 0.6427, 0.5236], ["Si", "1a", 0.5692, 0.0114, 0.3634], ["Si", "1a", 0.6651, 0.3833, 0.1722], ["Si", "1a", 0.9463, 0.4645, 0.6196], ["P", "1a", 0.1008, 0.3566, 0.8182], ["P", "1a", 0.2087, 0.7265, 0.6459], ["P", "1a", 0.2784, 0.092, 0.4575], ["P", "1a", 0.3527, 0.4327, 0.2535], ["P", "1a", 0.4493, 0.8453, 0.0837], ["P", "1a", 0.5436, 0.1678, 0.9136], ["P", "1a", 0.6659, 0.554, 0.7262], ["P", "1a", 0.7554, 0.9069, 0.5576], ["P", "1a", 0.8352, 0.255, 0.3486], ["P", "1a", 0.9178, 0.6393, 0.1659]], "relaxed_in": "r²SCAN", "starting_structure": "a calculated one from the Open Quantum Materials Database"}, "ground_state": {"method": "r²SCAN", "program": "our DFT code", "energy_above_hull_meV_per_atom": 0, "magnetic_order": "none"}, "notes_on_the_results": {"notes": ["Charges from +3 to −3 were calculated, in a supercell of 54 atoms whose images lie 9.6 Å apart. There, at one mean-value k-point, away from Γ, VASP relaxed 43 defect structures with PBEsol, and then, with r²SCAN, the best at each charge that the defect held. A relaxation stops, often at its first step in the second functional, once it is predicted to gain under 4 meV more in the first or 8 meV in the second, and that gain is counted. One that runs out of steps may have up to 50 meV left. The size correction (after Kumagai and Oba) uses a static permittivity of 13.2 to 14.4 by axis. Of three sites it is on the one that is lowest at a charge of +3, by 0.09 and 0.54 eV in PBEsol. Its other charges were started only there, and on another site its levels may differ. Of the seven sites that Si has, only three were calculated.", "As the Fermi level rises through the gap, the defect's charge goes from +2 to 0, then −1, then −2. (+2/0) lies 0.39 eV above the valence-band top and 0.99 eV below the conduction-band bottom. It takes more than one electron at once (negative U), and there the charge +1 lies 0.32 eV higher. (0/−1) lies 0.44 eV above the valence-band top and 0.94 eV below the conduction-band bottom. (−1/−2) lies 1.19 eV above the valence-band top and 0.19 eV below the conduction-band bottom.", "Counting from the valence-band top, the study from r²SCAN's energies, in the same gap, has (+2/−1) at 0.42 eV; (−1/−2) at 1.30 eV.", "At a charge of +2, with three unpaired electrons and 83% of the atoms' spin on one Mn, it has 4 P at 2.26 to 2.55 Å, where Si had 4 P at 2.19 to 2.30 Å, and lies 0.3 Å off the site, and one P atom has moved 1.0 Å towards the defect's site, and two P have formed a bond of 2.30 Å. At a charge of 0, with three unpaired electrons and 82% of the atoms' spin on one Mn, it has 4 P at 2.30 to 2.40 Å, where Si had 4 P at 2.19 to 2.30 Å. At a charge of −1, with four unpaired electrons and 89% of the atoms' spin on one Mn, it has 4 P at 2.29 to 2.44 Å, where Si had 4 P at 2.19 to 2.30 Å. At a charge of −2, with five unpaired electrons and 96% of the atoms' spin on one Mn, it has 4 P at 2.34 to 2.43 Å, where Si had 4 P at 2.19 to 2.30 Å.", "Where Mn has a partly filled d or f shell, its levels are less sure, since its structures and spins come from semilocal functionals, and a hybrid too can misplace such a shell. That near the conduction-band bottom, and at so high a charge, (−1/−2) may not lie in the gap at all, given the error of the correction for the cell's size.", "The remaining notes are on the crystal's structure and ground state.", "At its size, the gap in r²SCAN is typically 20 to 40% too narrow, by our tests, and can be under half the real one."]}, "run_times": {"this_property": ["Our DFT code, r²SCAN single point (18 atoms, 36 k-points): 16 s on 4 vCPUs (AMD EPYC).", "Our DFT code, HSE06 single point with band energies (18 atoms, 45 k-points, bands at 5 k-points): 11 min on 32 vCPUs (AMD EPYC).", "Our DFT code, r²SCAN single point with band energies (18 atoms, 60 k-points, bands at 4 k-points): 9 s on 16 vCPUs (AMD EPYC).", "Our DFT code, r²SCAN DFPT Γ-point phonons, permittivity and Born charges with their ground state (18 atoms, 80 k-points, further k-points of its own for the field's response): 3.5 min on 16 vCPUs (AMD EPYC).", "pydefect, finite-size charge corrections, 49 runs: 2 to 3 s each on 4 vCPUs (AMD EPYC), summing to 1.9 min.", "Its runs, timed or not, include those on the perfect crystal, and the semilocal search for the defect's structures."]}}